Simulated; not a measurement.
{"formula": "USbAs", "space_group": "P4/nmm", "property": "relaxed structure and formation energy", "method": {"name": "r²SCAN", "program": "dft", "known_error": "On compounds of Pa to Cm in our tests, with or without rVV10, it missed over 50 measured formation enthalpies by 0.07 to 0.08 eV per atom and 147 volumes by 2.2% on average."}, "notes": ["A learned potential took the relaxation's first steps, and DFT finished it. No distortion of lower symmetry was looked for, except any that an order of spins or orbitals brings, so the crystal may be unstable against one.", "The values with spin–orbit coupling rest on a further run, with no atom moved and the spins started along c. All the others leave it out. With Pa to Cm we haven't tested the coupling's effect on the formation energy, which can differ much between functionals.", "The hull is built from a list of measured and predicted phases of these elements, in the same method. Most of those were relaxed by a learned potential and then loosely by DFT, which in a few left the potential's cell as it was.", "In our tests the cohesive energies of Th to Cm missed by up to 1 eV per atom.", "The states at the Fermi level are averaged over about 0.1 eV.", "Our list of phases has no other structure of this formula, so none was compared.", "A partly filled 5f shell has several states in r²SCAN, and a calculation can end in one that is up to 0.1 eV per atom above the lowest, with another gap and another ranking of the magnetic orders. In our tests, r²SCAN's volumes for metals with moments on uranium ran from 4% too small to 7% too large.", "The moments on uranium are the spins alone, without the orbital moment, which opposes the spin and is usually as large or larger. The real moments on uranium, and their order, may be quite different, and in many such metals they vanish.", "Uranium has no stable isotope, so this crystal is radioactive.", "r²SCAN can give a metal moments that are too large, or that the real one lacks, and can choose the wrong order."], "caution": "Some of these results are doubtful; see the notes after them.", "values": {"formation_energy_eV_per_atom": -0.778, "energy_above_hull_meV_per_atom": 23, "cohesive_energy_eV_per_atom": 4.4, "band_gap_eV": 0.0, "states_at_fermi_level_per_eV_per_atom": 0.29, "unenhanced_sommerfeld_coefficient_mJ_per_K2_per_mol_of_atoms": 0.67, "density_g_per_cm3": 9.68, "volume_Å3_per_atom": 24.85, "magnetic_order": "antiferromagnetic", "kind_of_order_is_decided_in_this_method": true, "net_moment_μB_per_formula_unit": 0.0, "formation_energy_with_spin_orbit_eV_per_atom": -0.786, "band_gap_with_spin_orbit_eV": 0.0, "states_at_fermi_level_with_spin_orbit_per_eV_per_atom": 0.34, "dimensions_of_bonding": 3, "is_polar": false, "nearest_neighbours_Å": {"U–As": 2.91, "Sb–Sb": 2.94}, "neighbours": {"U": "5 As (1 at 2.91 and 4 at 2.98 Å) and 4 Sb at 3.33 Å", "Sb": "4 Sb at 2.94 Å and 4 U at 3.33 Å", "As": "5 U (1 at 2.91 and 4 at 2.98 Å) [AsU₅ square pyramid]"}, "lowest_mixture_of_other_formulas": [{"formula": "UAs", "space_group": "R-3m", "share_of_atoms": 0.667, "formation_energy_eV_per_atom": -1.202, "structure_is_from": "the Materials Project"}, {"formula": "Sb", "share_of_atoms": 0.333}], "energy_above_that_mixture_meV_per_atom": 23}, "measured": ["Measured at an unlisted temperature: a = 4.152 Å and c = 8.463 Å (Trojko and Despotovic, Journal of Nuclear Materials 67, 105, 1977; COD 1533745). The relaxed volume is 2.2% larger. In the measured cell, the relaxed fractional coordinates put every atom within 0.07 Å of its measured place.", "Measured: density 9.9 g/cm³ (Cu2Sb type, X-ray density, X-ray diffraction).", "Measured: volume 24.32 Å³/atom (diffraction)."], "structure": {"origin_choice": 2, "cell": {"a": 4.16, "c": 8.615}, "sites": [["U", "2c", 0.25, 0.25, 0.3025], ["Sb", "2a", 0.75, 0.25, 0], ["As", "2c", 0.25, 0.25, 0.6398]], "relaxed_in": "r²SCAN", "before_relaxation": {"source": "a measured one from the Crystallography Open Database", "space_group": "P4/nmm", "origin_choice": 2, "cell": {"a": 4.152, "c": 8.463}, "sites": [["U", "2c", 0.25, 0.25, 0.295], ["Sb", "2a", 0.75, 0.25, 0], ["As", "2c", 0.25, 0.25, 0.641]]}}, "notes_on_the_results": {"notes": ["The formation energy is relative to α-U, rhombohedral Sb and black As (not its usual form).", "The relaxed crystal is itself among the listed phases, one from the Materials Project, and the Materials Project or the COD lists a sample in its space group.", "In its magnetic order, a distortion strains the crystal by up to 0.8% and shifts atoms by up to 0.05 Å, which is averaged out in the structure that is given.", "It has no gap, as the valence and conduction bands overlap, by at least 0.23 eV. DFT can miss strong correlation in the 5f bands of uranium, so the real states at the Fermi level may be quite different.", "With spin–orbit coupling it has no gap, as the valence and conduction bands overlap by at least 0.14 eV. Without it there is none, as they overlap by at least 0.23 eV. The two overlaps come from different k-points, so a change in them needn't all be the coupling's."]}, "run_times": {"relaxation_and_ground_state": ["r²SCAN single point, 9 runs: from 14 s (6 atoms, 216 k-points, light settings) to 71 s (6 atoms, 576 k-points, spin-polarised) on 4 vCPUs (AMD EPYC), summing to 6.3 min.", "r²SCAN single point, 5 runs (12 atoms, spin-polarised): from 27 s (108 k-points, light settings) to 1.7 min (300 k-points) on 16 vCPUs (AMD EPYC), summing to 5.1 min.", "r²SCAN relaxation, 6 runs (spin-polarised): from 46 s (6 atoms, 294 k-points, 7 steps) to 7.4 min (12 atoms, 300 k-points, 5 steps) on 16 vCPUs (AMD EPYC), summing to 22 min.", "r²SCAN single point with band energies, 3 runs (12 atoms, 300 k-points, spin-polarised): from 86 s (bands at 25 k-points) to 2.0 min (bands at 226 k-points) on 16 vCPUs (AMD EPYC), summing to 5.1 min.", "r²SCAN single point with density of states (12 atoms, 72 k-points, 576-point k-mesh for the density of states, spin-polarised): 56 s on 16 vCPUs (AMD EPYC).", "r²SCAN+SOC single point with density of states (12 atoms, 72 k-points, 576-point k-mesh for the density of states): 12 min on 16 vCPUs (AMD EPYC).", "r²SCAN+SOC single point with band energies (12 atoms, 72 k-points, bands at 16 k-points): 6.9 min on 16 vCPUs (AMD EPYC).", "Together these used 14 vCPU-hours."]}}